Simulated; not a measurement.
{"formula": "TiV4W3", "space_group": "P4/mmm", "property": "electric field gradients and quadrupole couplings", "method": {"name": "r²SCAN", "program": "dft", "known_error": "In our tests on 74 crystals, none a known magnet or with a U, 83 quadrupole couplings lay typically 10% from the measured ones, but small ones can be far off, and in four salts with nearly degenerate d orbitals Fe's Mössbauer splittings were mostly 1.6 to 3 times too large."}, "notes": ["The gradients are for atoms at rest. Vzz is the tensor's principal value of largest size. A coupling is the size of eQVzz/h, for the isotope's tabulated quadrupole moment Q (Stone, IAEA, INDC(NDS)-0833, 2021). A site's number counts its element's sites in the structure's order.", "Spin–orbit coupling is left out, which can move the gradients at and beside W. In our tests it moved some heavy elements' by next to nothing, and Bi's in Bi₂Se₃ by over half.", "We haven't compared a gradient at W1 and W3 with measurement, so the known error doesn't cover it.", "The gradients are those of the magnetic state, whose order, uneven filling of the orbitals or slight distortion can give a site a gradient or an asymmetry that the structure's symmetry forbids. Where it makes a site's atoms differ, the largest is given. An NQR line leaves out the hyperfine field of that order, which would split it."], "caution": "Some of these results are doubtful; see the notes after them.", "structure": {"cell": {"a": 4.355, "c": 6.16}, "sites": [["Ti", "1a", 0, 0, 0], ["V", "4i", 0, 0.5, 0.255], ["W", "1b", 0, 0, 0.5], ["W", "1c", 0.5, 0.5, 0], ["W", "1d", 0.5, 0.5, 0.5]], "relaxed_in": "r²SCAN", "starting_structure": "a calculated one from the Alexandria database"}, "values": {"sites": {"Ti": {"Vzz_1e21_V_per_m2": 0.15, "asymmetry": 0.0, "isotope": "49Ti", "quadrupole_coupling_size_MHz": 0.924, "highest_NQR_line_MHz": 0.198}, "V": {"Vzz_1e21_V_per_m2": -1.74, "asymmetry": 0.98, "isotope": "51V", "quadrupole_coupling_size_MHz": 2.19, "highest_NQR_line_MHz": 0.42}, "W1": {"Vzz_1e21_V_per_m2": 2.21, "asymmetry": 0.0}, "W2": {"Vzz_1e21_V_per_m2": null}, "W3": {"Vzz_1e21_V_per_m2": -2.47, "asymmetry": 0.0}}}, "ground_state": {"method": "r²SCAN", "program": "dft", "energy_above_hull_meV_per_atom": 29, "magnetic_order": "ferromagnetic", "kind_of_order_is_decided_in_this_method": false}, "notes_on_the_results": {"notes": ["In 10²¹ V/m², Vzz comes out as −0.49 (asymmetry 0.00) at W2. That isn't given as a value, since it changes much with the k-points.", "By Löwdin's projections, V's d orbitals hold 3.98 electrons, and dxy + dx²−y² − (dxz + dyz)/2 − dz² is −0.03, with z along the axis of Vzz. These counts move charge from anions to cations, so they compare only between sites with like neighbours, and to about 0.03 electron. A positive imbalance makes Vzz more positive, but uneven p orbitals, which aren't counted, often outweigh it.", "At Ti, W1 and W3, a coarser mesh of k-points may change the gradient by up to a quarter, or by 0.04 × 10²¹ V/m² where it is small.", "Where the asymmetry is near 1, Vzz's sign and axis say little.", "The remaining notes are on the crystal's structure and ground state.", "The magnetic order is undecided, since the lowest states are too close to rank with confidence. DFT often gives a metal weak moments that the real one lacks, so this one's may not be real."]}, "run_times": {"this_property": ["r²SCAN single point with electric field gradients, 2 runs (8 atoms, spin-polarised): 33 s (1,694 k-points) and 60 s (3,380 k-points) on 16 vCPUs (AMD EPYC).", "r²SCAN single point (8 atoms, 768 k-points, spin-polarised): 79 s on 4 vCPUs (AMD EPYC).", "Together these used 30 vCPU-minutes."]}}